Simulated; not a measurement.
{"formula": "Tb2Ti2O5S2", "space_group": "I4/mmm", "property": "lattice thermal conductivity", "of": {"temperature_K": 600}, "method": {"name": "the phonons' Boltzmann equation with three-phonon, four-phonon and isotope scattering, and wave-like tunnelling between branches, on forces from r²SCAN", "program": "Our DFT code, phono3py 4.13 and FourPhonon 1.3, with our own scripts for the force constants", "known_error": "In our test of r²SCAN near 300 K on 7 crystals with such strongly damped phonons, it was typically a factor of 1.4 from the measured value, and mostly too low."}, "notes": ["The conductivity is a mean over directions, for the perfect lattice as it is at 0 K, whether or not that survives to this temperature.", "The force constants were fitted to the forces in 80 randomly displaced supercells, with Born charges found by perturbation theory in our DFT code with r²SCAN.", "The strongest bonds set the cubic forces' share, which says little of a loosely held atom.", "The carriers' medians are weighted by the heat that each mode carries, and that of the free path needn't be the product of the other two. These medians follow whichever modes still carry the heat, so more scattering can raise them.", "The carriers' speed along a direction is only its part that way, and the figures that name no direction are of the mean.", "Branches are counted from the lowest at each wavevector.", "The phonons' mesh has 726 wavevectors, and a listed mode's share of the heat is that of all its equivalent wavevectors together. The modes nearest Γ also stand for the longer waves that the mesh misses, so their shares, and those of the lowest frequencies, depend on the mesh.", "Tunnelling between branches is in the conductivity, and is left out of the shares of the heat and of the medians.", "The 4f levels of Tb, which scatter phonons and hold heat in a real crystal, are left out.", "An element's sites are numbered in the order in which the structure lists them.", "Wavevectors q are in the reciprocal axes of the conventional cell.", "Our tests of these vibrations against measurement had no crystal with a partly filled 4f shell in the core.", "The remaining notes are on the crystal's structure and ground state.", "Tb is calculated as trivalent, with its 4f electrons held in the core, so their moment and levels are left out. Its PAW file is pslibrary's, regenerated with an added f projector that was set by agreement with VASP.", "Tb's filled 4f level can really lie above the anions' bands, and narrow the gap greatly."], "caution": "Some of these results are doubtful; see the notes after them.", "values": {"conductivity_W_per_m_K": 3.6, "conductivity_by_axis_W_per_m_K": {"a": 4.4, "b": 4.4, "c": 2.0}, "isotopically_pure_conductivity_W_per_m_K": 3.6, "conductivity_in_100_nm_grains_W_per_m_K": 2.9, "conductivity_by_axis_within_one_100_nm_grain_W_per_m_K": {"a": 3.7, "b": 3.7, "c": 1.3}, "frequency_below_which_heat_is_carried_in_100_nm_grains_cm-1": {"50%": 87, "90%": 372}, "percent_of_heat_by_the_lowest_three_branches_in_100_nm_grains": 46, "lattice_thermal_diffusivity_mm2_per_s": 1.4, "isochoric_heat_capacity_MJ_per_m3_K": 2.62, "heat_carriers": {"median_free_path_nm": 14, "median_speed_km_per_s": 3.1, "median_lifetime_ps": 4.2, "percent_of_heat_capacity_that_carries_half_the_heat": 0.99}, "heat_carriers_along_the_best_direction": {"median_speed_km_per_s": 2.9, "median_lifetime_ps": 3.6, "percent_of_heat_capacity_that_carries_half_the_heat": 0.94}, "heat_carriers_along_the_worst_direction": {"median_speed_km_per_s": 2.9, "median_lifetime_ps": 20, "percent_of_heat_capacity_that_carries_half_the_heat": 0.04}, "frequency_below_which_heat_is_carried_cm-1": {"50%": 69, "90%": 347}, "percent_of_heat_by_frequency_cm-1": {"0 to 50": 34, "50 to 100": 31, "100 to 150": 6, "150 to 200": 5, "200 to 250": 4, "250 to 300": 6, "300 to 350": 4, "350 to 400": 4, "400 to 450": 1, "over 450": 4}, "percent_of_heat_by_branch": {"1": 22, "2": 22, "3": 14, "4": 6, "5": 5, "6": 3, "7 to 33": 28}, "modes_that_carry_the_most_heat": [{"branch": 2, "at": "q = (1/11, 0, 1/3)", "equivalent_wavevectors": 8, "frequency_cm-1": 38, "speed_km_per_s": 3.9, "lifetime_ps": 19, "percent_of_heat": 4.8}, {"branch": 2, "at": "q = (1/11, 0, 0)", "equivalent_wavevectors": 4, "frequency_cm-1": 35, "speed_km_per_s": 4.1, "lifetime_ps": 22, "percent_of_heat": 3.8}, {"branch": 1, "at": "q = (1/11, 0, 0)", "equivalent_wavevectors": 4, "frequency_cm-1": 25, "speed_km_per_s": 3.3, "lifetime_ps": 33, "percent_of_heat": 3.7}, {"branch": 3, "at": "q = (1/11, 0, 1/3)", "equivalent_wavevectors": 8, "frequency_cm-1": 58, "speed_km_per_s": 5.6, "lifetime_ps": 6.9, "percent_of_heat": 3.5}, {"branch": 2, "at": "q = (0, 0, 1/3)", "equivalent_wavevectors": 2, "frequency_cm-1": 14, "speed_km_per_s": 2.9, "lifetime_ps": 160, "percent_of_heat": 3.3}, {"branch": 1, "at": "q = (0, 0, 1/3)", "equivalent_wavevectors": 2, "frequency_cm-1": 14, "speed_km_per_s": 2.9, "lifetime_ps": 160, "percent_of_heat": 3.3}, {"branch": 3, "at": "q = (1/11, 0, 0)", "equivalent_wavevectors": 4, "frequency_cm-1": 53, "speed_km_per_s": 6.1, "lifetime_ps": 7.2, "percent_of_heat": 2.8}, {"branch": 1, "at": "q = (1/11, 0, 1/3)", "equivalent_wavevectors": 8, "frequency_cm-1": 29, "speed_km_per_s": 3.0, "lifetime_ps": 18, "percent_of_heat": 2.8}], "heat_capacity_weighted_anharmonic_linewidth_percent_of_frequency": 6.9, "cubic_forces_at_classical_thermal_displacements_percent_of_harmonic": 22, "four_phonon_percent_of_heat_carrying_phonons_scattering": 10, "tunnelling_percent_of_conductivity": 18}, "structure": {"cell": {"a": 3.778, "c": 22.951}, "sites": [["Tb", "4e", 0, 0, 0.3339], ["Ti", "4e", 0, 0, 0.0783], ["O", "2a", 0, 0, 0], ["O", "8g", 0, 0.5, 0.099], ["S", "4e", 0, 0, 0.2046]], "relaxed_in": "r²SCAN", "starting_structure": "a measured one from the Crystallography Open Database"}, "ground_state": {"method": "r²SCAN", "program": "our DFT code", "energy_above_hull_meV_per_atom": 0, "magnetic_order_without_4f_moments": "none"}, "notes_on_the_results": {"notes": ["The conductivity would be 10% higher without four-phonon scattering, and 1% lower in the relaxation-time approximation.", "Our own correction for the longest sound waves, which phono3py's mesh samples poorly, gives 10% of the conductivity.", "The grains' walls are taken to scatter every phonon. The conductivity in grains includes 0.64 W/(m K) of tunnelling, which was calculated again with the walls' scattering added to the modes' widths. The values by axis within one grain include tunnelling.", "Tunnelling isn't calculated again for the mean values without four-phonon scattering and with one isotope of each element, but is held at 0.64 W/(m K).", "By the fitted force constants, the lowest optical mode at Γ is 63 cm⁻¹, moving the atoms mostly perpendicular to c, with 70% of its kinetic energy on Tb, 14% on Ti and 11% on O (11% on O2); and the lowest mode of the waves that double the cell, at the zone-boundary point q = (0, 0, 1), is 34 cm⁻¹, moving the atoms mostly perpendicular to c, with 65% of its kinetic energy on Tb, 13% on S, 11% on Ti and 11% on O (11% on O2). Under 40 cm⁻¹ the fit can be off by tens of cm⁻¹, and can hide a weak instability. A mode can be low because its atoms are heavy, so these shares needn't show which atom is held most loosely.", "At 600 K its phonons are strongly damped. Heat then also shifts their frequencies, which is left out, and can change the value by a third or more.", "A separate calculation of its harmonic spectrum, by frozen waves, found no imaginary mode at its own wavevectors.", "The remaining notes are on the crystal's structure and ground state.", "At its size, the gap in r²SCAN is typically 20 to 40% too narrow, by our tests, and can be under half the real one."]}, "run_times": {"this_property": ["Drawing of randomly displaced supercells: 1 s on 4 vCPUs (AMD EPYC).", "Our DFT code, r²SCAN single point, 70 runs: from 10 s (55 atoms, 2×2×2 k-mesh) to 19 s (55 atoms, 12 k-points) on 16 vCPUs (AMD EPYC), summing to 15 min.", "Our DFT code, r²SCAN single point, 14 runs (33 atoms, 12 k-points): 17 to 23 s each on 4 vCPUs (AMD EPYC), summing to 4.8 min.", "Our DFT code, r²SCAN DFPT permittivity and Born charges with their ground state (11 atoms, 128 k-points, 512-point k-mesh for the field's response in a reduced basis, 1,536-point k-mesh for the sum of the electric susceptibility): 3.9 min on 16 vCPUs (AMD EPYC).", "phono3py and FourPhonon, phonon Boltzmann transport with three-phonon scattering and randomly sampled four-phonon processes, after a fit of force constants to given forces (11 atoms, 726 three-phonon q-points): 3.8 min on 16 vCPUs (AMD EPYC).", "Together these used 6.2 vCPU-hours."]}}